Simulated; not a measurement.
{"formula": "LaGaV2O8", "space_group": "P-3m1", "property": "effective masses", "method": {"name": "r²SCAN without spin–orbit coupling or phonons, as the bare bands' conductivity masses, averaged over each edge's carriers at 300 K", "program": "The DFT code and BoltzTraP2 26.3.1"}, "notes": ["A carrier's mass is the harmonic mean over directions.", "The distance to the next band is the least at one k-point, among the states within 0.1 eV of the edge.", "Values are capped at 50 mₑ. A heavier mass is only rough, and the interpolation's noise can make it far too light.", "The remaining notes are on the crystal's structure and ground state.", "In our tests on thirteen oxides of pentavalent V, the gap in r²SCAN was from 13% narrower than the measured one to 30% wider, and more often wider."], "caution": "Some of these results are doubtful; see the notes after them.", "structure": {"cell": {"a": 5.452, "c": 6.572}, "sites": [["La", "1a", 0, 0, 0], ["Ga", "1b", 0, 0, 0.5], ["V", "2d", "1/3", "2/3", 0.2375], ["O", "2d", "1/3", "2/3", 0.9859], ["O", "6i", 0.1583, 0.8417, 0.3096]], "relaxed_in": "r²SCAN", "starting_structure": "a calculated one from the Alexandria database"}, "values": {"electron_mass_mₑ": 4.2, "electron_masses_by_direction_mₑ": {"in the ab plane": 2.9, "along c": 33}, "electron_density_of_states_mass_mₑ": 11, "effective_density_of_conduction_states_at_300_K_per_cm3": 9.5e+20, "conduction_bottom_at": "M", "distance_to_the_next_conduction_band_eV": 0.05, "hole_mass_mₑ": 2.1, "hole_masses_by_direction_mₑ": {"in the ab plane": 1.4, "along c": "over 50"}, "hole_density_of_states_mass_mₑ": 3.3, "effective_density_of_valence_states_at_300_K_per_cm3": 1.5e+20, "valence_top_at": "Γ", "distance_to_the_next_valence_band_eV": 0.25}, "ground_state": {"method": "r²SCAN", "program": "dft", "energy_above_hull_meV_per_atom": 52, "magnetic_order": "none"}, "notes_on_the_results": {"notes": ["Holes, whose edge lies at Γ: 1.44 mₑ in the ab plane and 51 along c, with a harmonic mean of 2.13. Their density-of-states mass, with all bands and valleys, is 3.30 mₑ. At the edge's own wavevector, the next band lies 0.30 eV lower. Among the states within 0.1 eV of the edge, that vertical distance falls to about 0.25 eV."], "on_the_method": {"known_error": "We have no test on bands as narrow as its electrons', whose masses depend strongly on the functional, and whose real carriers often hop as small polarons, while in our tests the holes' masses of nine semiconductors were 13% off HSE06's."}}, "run_times": {"this_property": ["r²SCAN single point with band energies (12 atoms, 72 k-points, bands at 55 k-points): 9 s on 4 vCPUs (AMD EPYC).", "r²SCAN single point with band energies, 3 runs (12 atoms, 72 k-points): from 10 s (bands at 293 k-points) to 13 s (bands at 320 k-points) on 16 vCPUs (AMD EPYC), summing to 34 s.", "BoltzTraP2, band interpolation and Boltzmann transport (12 atoms, 6 bands, 308 irreducible k-points): 7 s on 4 vCPUs (AMD EPYC).", "Together these used 10 vCPU-minutes."]}}